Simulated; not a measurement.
{"formula": "BiCuO3", "space_group": "Pnma", "property": "surface energy and band edges", "of": {"face": "(0 0 1)", "termination": "half a plane of Bi2Cu2, with O at 0.77 Å, 2 O at 0.94 Å, 2 O at 1.64 Å, O at 1.82 Å, Bi2Cu2 at 2.62 Å and O at 3.42 Å beneath it as cut"}, "method": {"name": "r²SCAN on a slab, with HSE06 for the band edges that are marked so", "program": "dft", "known_error": "In our tests on ten faces, ionisation energies were on average 0.4 eV off in HSE06 and 0.8 in r²SCAN, and up to 1.1 and 1.7 too low (MgO), and seven faces' affinities 0.3 and 0.4 eV off on average, and up to 0.9 and 1.2; the surface energy is untested."}, "notes": ["The band edges are the crystal's own, and leave out the face's states in the gap.", "The cut leaves half of one plane on each side, and a face that ends in a whole plane can have very different values.", "The slab is bare and stoichiometric. A learned potential (PET-OMat) chose its cut and starting positions, from which r²SCAN relaxed it, with its middle held. A reconstruction may have been missed.", "The remaining notes are on the crystal's structure and ground state.", "r²SCAN binds monovalent Cu in oxides too weakly against divalent Cu and the metal, by about 0.1 eV for each Cu atom in our test against measurement. So it makes Cu₂O unstable against CuO and Cu, though the real one is stable.", "r²SCAN puts Cu's and Ag's filled d levels too high, so such a compound's gap is typically 0.8 to 1.5 eV too narrow, and can close."], "caution": "Some of these results are doubtful; see the notes after them.", "values": {"surface_energy_J_per_m2": 0.82, "ionisation_energy_eV": 6.08, "electron_affinity_eV": 5.27, "ionisation_energy_hse06_eV": 6.65, "electron_affinity_hse06_eV": 5.05, "gap_at_face_eV": 0.45, "filled_surface_states_above_valence_top_eV": 0.36, "tensile_surface_stress_averaged_over_directions_N_per_m": 0.0, "outer_atoms_move_out_from_slab_middle_A": {"Bi": 0.04, "Cu": -0.52}}, "structure": {"cell": {"a": 8.892, "b": 6.124, "c": 5.299}, "sites": [["Bi", "4c", 0.1832, 0.25, 0.5123], ["Cu", "4a", 0, 0, 0], ["O", "4c", 0.4266, 0.25, 0.6507], ["O", "8d", 0.1701, 0.4963, 0.8163]], "relaxed_in": "r²SCAN", "starting_structure": "a calculated one from the Alexandria database", "slab": {"atoms": 60, "thickness_A": 15.9, "surface_cell": {"a": 6.12, "b": 8.89, "gamma": 90.0}}}, "ground_state": {"method": "r²SCAN", "program": "dft", "energy_above_hull_meV_per_atom": 28, "magnetic_order": "none"}, "notes_on_the_results": {"notes": ["Relaxing forms new Cu–O bonds of 1.74 Å in place of severed ones.", "It moves Cu atoms by up to 1.7 Å, so the values are of a face that has rearranged, and may no longer end as it was cut.", "The surface stress isn't converged with thickness: a thinner slab gives 0.3 N/m.", "The cut breaks 7.3 Bi–O (2.28 Å) and 7.3 Cu–O (1.80 to 1.85 Å) bonds per nm², for the two new faces together.", "The values leave out spin–orbit coupling, which takes the crystal's gap from 0.81 to 0.81 eV, and can move both band edges.", "Another cut of this face gives 0.88 J/m².", "The remaining notes are on the crystal's structure and ground state.", "The crystal's relaxation moved far from the starting structure."]}, "run_times": {"this_property": ["The learned potential PET-OMat, first guess at the structure, which DFT may not use (20 atoms): 11 s on 4 vCPUs (AMD EPYC).", "The learned potential PET-OMat, screening and relaxations of candidate slabs, 3 runs (at most 128 atoms): from 2.4 min (1 face) to 8.9 min (13 faces) on 16 vCPUs, summing to 15 min.", "r²SCAN relaxation in a fixed cell, 8 runs (cell with vacuum): from 31 s (40 atoms, 12 k-points, 6 steps) to 80 s (100 atoms, 9 k-points, 5 steps) on 16 vCPUs (AMD EPYC), summing to 7.0 min.", "r²SCAN single point, 9 runs (cell with vacuum): from 18 s (60 atoms, 4 k-points) to 2.0 min (100 atoms, 16 k-points) on 16 vCPUs (AMD EPYC), summing to 6.7 min.", "r²SCAN single point, 6 runs: from 26 s (20 atoms, 120 k-points) to 41 s (40 atoms, 6 k-points, cell with vacuum) on 4 vCPUs (AMD EPYC), summing to 3.5 min.", "r²SCAN single point with band energies, 4 runs (cell with vacuum): from 73 s (60 atoms, 20 k-points, bands at 16 k-points) to 3.4 min (100 atoms, 16 k-points, bands at 16 k-points) on 16 vCPUs (AMD EPYC), summing to 7.1 min.", "r²SCAN single point with band energies, 2 runs (20 atoms, bands at 1 k-point): 18 s (75 k-points) and 28 s (90 k-points) on 4 vCPUs (AMD EPYC).", "HSE06 single point with band energies (20 atoms, 75 k-points, bands at 3 k-points): 40 s on 16 vCPUs (AMD EPYC).", "HSE06 single point, 4 runs (cell with vacuum): from 95 s (40 atoms, 6 k-points) to 2.0 min (40 atoms, 12 k-points) on 16 vCPUs (AMD EPYC), summing to 7.1 min.", "Together these used 12 vCPU-hours.", "These runs were for 4 cuts of its faces together."]}}